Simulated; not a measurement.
{"material": "amorphous SiO₂/largely crystalline HfO₂ with an oxide layer of 50% B and 50% V", "family": "dipole layers between amorphous silica and largely crystalline hafnia", "design": {"dopant": "B", "codopant": "V", "share": 50}, "added_cations_1e14_per_cm2": {"B": 3.63, "V": 3.63}, "method": "Learned potentials made this structure. NEP89 quenched the two films, and PET-MAD relaxed them, and then, with every mass set to 25 u, melted the middle of the stack at 5000 K, held it at 3200 K for 4.5 ps, cooled it to 1400 K in 9 ps and then to 100 K, and relaxed it. r²SCAN at 500 eV (PAW, Γ point, dipole correction) then relaxed it for up to 12 steps, towards 0.12 eV/Å. Atoms tagged 0 stayed where the potentials put them, and those tagged 2 moved as one body. The undoped stacks' and crystalline oxides' values were calculated beforehand in the DFT code, with the same PAW files. A threshold shift is the vacuum step of a blank, which is the same stack with a layer of HfO₂, less this stack's.", "check_against_measurements": "This method missed its check: for six elements, differences between mean shifts were 0.32 V off, where 0.25 was allowed and predicting no change gives 0.44. That supports a large change's direction, and not its size. The other quantities are unchecked. No measured shift was compared for B. No measured shift was compared for V.", "limits": "There is no silicon channel, gate metal or fixed charge, and the layer was put at the interface by hand. The potentials have no explicit long-range electrostatics. PET-MAD's energies favour large dipoles more than r²SCAN's do, so it probably exaggerates differences between layers. The slab's free faces can set its gap. The melt's height is fixed by an assumed volume for each oxide, which the added thickness mostly repeats.", "note": "This is one small glass. Its step scatters from glass to glass by 0.6 to 1.2 V, depending on the layer, so only the mean of many is a prediction. A state's shares are as the DFT code divides it among the atoms, and another division would give other shares.", "zero_of_the_shifts": "The blank only adds HfO₂ to HfO₂, which should shift nothing, yet its vacuum step lies 0.26 ± 0.05 V from that of the stack with no layer, for an unknown cause. So the zero of these shifts is unsure by about that much, and those from the blank were mostly more negative than the measured ones. This layer's mean shift is negative from the blank and positive from the stack with no layer, so the calculation doesn't show which way it moves a threshold.", "threshold_shift_of_all_cells_V": {"mean": -0.164, "standard_error": 0.074, "cells": 119, "mean_from_the_stack_with_no_layer": 0.111}, "r2SCAN": {"vacuum_step_hafnia_less_silica_eV": -1.146, "slab_gap_eV": 2.25, "highest_filled_state_shares": {"O": 0.94, "Si": 0.0, "Hf": 0.05, "V": 0.0, "B": 0.01}, "lowest_empty_state_shares": {"O": 0.24, "Si": 0.0, "Hf": 0.04, "V": 0.72, "B": 0.0}, "threshold_shift_V": -0.857, "largest_force_left_eV_per_angstrom": 0.085, "dopants": {"B": {"effective_coordination_number": 3.23, "oxygen_bond_angstrom": 1.394, "share_of_its_oxygens_on_Si": 0.15, "share_of_its_oxygens_on_Hf": 0.85}, "V": {"effective_coordination_number": 4.1, "oxygen_bond_angstrom": 1.75, "share_of_its_oxygens_on_Si": 0.11, "share_of_its_oxygens_on_Hf": 0.83}}, "Si_O_Si_bridges": 46, "oxygens_on_one_Si": 5, "O_O_bonds": 0}, "structure_from_the_learned_potentials": {"cell_angstrom": [10.5, 10.5, 30.0], "elements": "O O Si O Si Si Si O O O O Si O O O O O O O Si O Si O Si O Si Si O O Si O Si O O O O O Si O O Si O Si Si O O Si O O O O Si Si O O O Si O Si O O O O O O O O Si O Si Si O Hf O O Hf O Hf O O Hf O Hf O O O O O Hf Hf O O Hf O O O O Hf O O Hf O O O O O O O Hf Hf O O O O Hf O Hf O Hf Hf O O Hf Hf Hf O O Hf O O Hf O Hf O O O O Hf O Hf O O O O O O O O V B O V O O B O O B O V O O V O O B O O", "tags": "011100011011011010010101011011011011110001000101111110110001100010011101221111111222212112211211212112111122122121222221122211212222211122112121111111111111111111111111", "positions_angstrom": [[1.367, 3.552, 9.302], [1.357, 4.735, 11.572], [6.791, 5.008, 9.794], [4.552, 4.732, 12.611], [2.68, 0.043, 7.506], [1.785, 3.06, 7.805], [7.221, 2.867, 6.19], [6.019, 1.129, 15.621], [8.997, 8.857, 11.179], [1.906, 1.447, 7.738], [4.78, 9.915, 13.329], [5.054, 8.762, 12.21], [5.672, 4.278, 8.894], [1.679, 5.065, 16.373], [5.194, 7.296, 12.941], [3.459, 10.0, 8.852], [2.921, 3.195, 13.919], [0.466, 3.497, 6.88], [2.461, 7.602, 8.832], [2.524, 1.891, 14.815], [6.526, 1.433, 5.789], [0.376, 4.83, 15.456], [8.234, 2.994, 7.542], [7.717, 9.782, 10.798], [9.153, 5.465, 6.813], [5.661, 5.869, 12.367], [8.218, 1.287, 12.758], [6.089, 9.77, 7.023], [8.034, 0.819, 11.208], [5.498, 0.79, 13.962], [8.081, 5.749, 9.131], [0.113, 8.748, 11.143], [0.815, 2.053, 11.58], [5.876, 3.805, 6.403], [8.483, 8.812, 15.953], [0.485, 7.237, 11.721], [6.016, 6.051, 10.79], [1.662, 3.295, 10.901], [10.291, 7.312, 8.126], [7.688, 7.738, 7.601], [4.943, 3.433, 7.714], [9.651, 0.783, 13.274], [8.811, 6.591, 7.933], [9.366, 3.856, 6.66], [3.839, 0.305, 6.359], [3.921, 8.565, 11.02], [5.399, 0.698, 6.755], [3.224, 2.942, 11.259], [9.349, 5.165, 12.019], [7.016, 5.241, 13.114], [2.181, 2.326, 16.311], [0.331, 5.717, 12.35], [8.044, 4.269, 12.229], [5.242, 8.067, 8.813], [7.386, 3.896, 10.81], [4.426, 0.336, 17.279], [3.756, 8.474, 9.384], [8.5, 3.417, 5.271], [6.584, 8.789, 8.19], [5.112, 2.107, 13.014], [10.404, 3.238, 15.615], [1.533, 9.385, 7.21], [3.312, 3.668, 7.503], [7.314, 9.8, 9.239], [7.066, 0.542, 13.556], [0.505, 9.265, 9.603], [5.182, 1.82, 7.946], [0.63, 0.816, 12.651], [8.266, 2.888, 12.986], [3.99, 3.227, 12.673], [1.046, 8.33, 8.389], [0.893, 9.852, 12.031], [8.366, 9.722, 23.195], [4.868, 0.658, 24.722], [9.763, 10.146, 19.93], [6.948, 2.656, 17.027], [1.488, 9.378, 21.047], [3.047, 2.486, 20.685], [3.874, 8.745, 18.744], [4.788, 6.856, 20.59], [10.229, 8.059, 20.166], [10.114, 5.59, 22.913], [1.362, 4.471, 23.199], [3.116, 0.334, 22.91], [3.114, 5.582, 22.904], [5.056, 4.308, 20.871], [10.116, 0.339, 22.902], [1.494, 6.713, 20.47], [1.082, 0.382, 19.259], [6.616, 7.058, 24.295], [1.364, 0.656, 24.723], [3.917, 1.032, 15.04], [3.083, 3.89, 17.21], [1.362, 3.098, 24.673], [8.516, 1.362, 16.476], [1.177, 8.799, 18.702], [4.861, 3.1, 24.677], [7.334, 8.08, 17.47], [3.114, 3.056, 22.717], [2.466, 8.796, 16.343], [6.655, 8.068, 20.616], [8.363, 5.91, 24.729], [0.298, 0.325, 17.224], [1.48, 4.33, 21.104], [6.993, 6.351, 16.417], [2.774, 3.46, 19.017], [10.115, 8.313, 22.716], [6.615, 8.311, 22.712], [6.689, 2.898, 20.489], [10.116, 7.06, 24.301], [4.865, 5.908, 24.718], [6.395, 4.091, 18.78], [10.116, 3.063, 22.715], [1.164, 1.745, 20.882], [3.116, 7.055, 24.292], [3.115, 8.308, 22.708], [10.117, 1.806, 24.297], [6.617, 0.339, 22.905], [6.616, 1.804, 24.3], [5.068, 0.235, 19.368], [7.83, 9.875, 21.1], [8.366, 0.657, 24.723], [1.365, 9.722, 23.194], [3.116, 1.805, 24.301], [10.095, 3.196, 20.486], [8.528, 1.613, 20.547], [8.365, 8.352, 24.668], [3.102, 8.147, 20.587], [4.864, 8.35, 24.666], [8.367, 3.098, 24.671], [4.865, 4.467, 23.198], [6.616, 5.586, 22.907], [8.366, 4.474, 23.2], [4.992, 1.696, 20.81], [10.482, 8.121, 15.022], [8.31, 4.066, 21.059], [1.368, 8.35, 24.667], [4.867, 9.721, 23.194], [8.491, 7.356, 20.725], [0.218, 8.9, 16.892], [1.367, 5.909, 24.724], [10.447, 5.104, 19.605], [6.61, 3.06, 22.72], [4.824, 9.435, 21.026], [9.499, 5.55, 16.033], [4.246, 5.508, 18.135], [4.766, 2.71, 16.766], [6.575, 9.283, 18.907], [3.949, 9.075, 17.056], [1.02, 5.408, 20.332], [9.316, 8.008, 18.216], [7.917, 5.61, 15.278], [6.506, 1.573, 18.754], [1.581, 0.951, 13.948], [4.731, 1.336, 16.236], [8.425, 7.074, 14.265], [6.465, 9.109, 11.535], [9.133, 8.015, 14.992], [8.77, 3.375, 17.757], [9.832, 2.254, 17.018], [3.066, 0.753, 19.48], [7.311, 3.999, 15.469], [5.372, 5.47, 19.36], [0.584, 5.407, 13.941], [6.623, 6.695, 18.968], [8.669, 0.254, 20.494], [0.146, 2.207, 18.71], [5.365, 8.379, 16.48]]}, "structure_after_r2SCAN": {"cell_angstrom": [10.5, 10.5, 30.0], "elements": "O O Si O Si Si Si O O O O Si O O O O O O O Si O Si O Si O Si Si O O Si O Si O O O O O Si O O Si O Si Si O O Si O O O O Si Si O O O Si O Si O O O O O O O O Si O Si Si O Hf O O Hf O Hf O O Hf O Hf O O O O O Hf Hf O O Hf O O O O Hf O O Hf O O O O O O O Hf Hf O O O O Hf O Hf O Hf Hf O O Hf Hf Hf O O Hf O O Hf O Hf O O O O Hf O Hf O O O O O O O O V B O V O O B O O B O V O O V O O B O O", "tags": "011100011011011010010101011011011011110001000101111110110001100010011101221111111222212112211211212112111122122121222221122211212222211122112121111111111111111111111111", "positions_angstrom": [[1.367, 3.552, 9.302], [1.249, 4.85, 11.518], [6.754, 5.065, 9.783], [4.451, 4.945, 12.528], [2.68, 0.043, 7.506], [1.785, 3.06, 7.805], [7.221, 2.867, 6.19], [5.825, 1.428, 15.516], [8.969, 9.036, 11.21], [1.906, 1.447, 7.738], [4.654, 10.118, 13.255], [4.994, 8.918, 12.204], [5.672, 4.278, 8.894], [1.435, 5.454, 16.301], [5.175, 7.454, 12.928], [3.459, 10.0, 8.852], [2.779, 3.46, 13.811], [0.466, 3.497, 6.88], [2.461, 7.602, 8.832], [2.344, 2.185, 14.727], [6.526, 1.433, 5.789], [0.151, 5.196, 15.38], [8.234, 2.994, 7.542], [7.667, 9.906, 10.798], [9.153, 5.465, 6.813], [5.602, 6.039, 12.301], [8.103, 1.428, 12.715], [6.089, 9.77, 7.023], [7.917, 0.97, 11.157], [5.361, 1.01, 13.885], [8.081, 5.749, 9.131], [0.076, 8.879, 11.143], [0.681, 2.187, 11.552], [5.876, 3.805, 6.403], [8.187, 9.191, 15.684], [0.434, 7.365, 11.661], [5.978, 6.161, 10.724], [1.575, 3.395, 10.898], [10.291, 7.312, 8.126], [7.688, 7.738, 7.601], [4.943, 3.433, 7.714], [9.512, 0.84, 13.205], [8.811, 6.591, 7.933], [9.366, 3.856, 6.66], [3.839, 0.305, 6.359], [3.889, 8.621, 11.011], [5.399, 0.698, 6.755], [3.138, 3.07, 11.227], [9.255, 5.308, 11.959], [6.942, 5.403, 13.054], [1.986, 2.69, 16.192], [0.24, 5.864, 12.272], [7.976, 4.393, 12.22], [5.242, 8.067, 8.813], [7.3, 3.968, 10.83], [4.162, 0.756, 17.139], [3.756, 8.474, 9.384], [8.5, 3.417, 5.271], [6.584, 8.789, 8.19], [5.03, 2.343, 12.951], [10.166, 3.616, 15.493], [1.533, 9.385, 7.21], [3.312, 3.668, 7.503], [7.314, 9.8, 9.239], [6.927, 0.724, 13.508], [0.505, 9.265, 9.603], [5.182, 1.82, 7.946], [0.5, 0.951, 12.618], [8.224, 3.023, 12.988], [3.896, 3.441, 12.615], [1.046, 8.33, 8.389], [0.861, 10.006, 12.001], [8.055, 10.252, 22.953], [4.557, 1.187, 24.48], [9.461, 10.617, 19.734], [6.726, 3.023, 16.858], [1.197, 9.856, 20.795], [2.739, 2.939, 20.488], [3.52, 9.184, 18.528], [4.493, 7.333, 20.356], [9.915, 8.534, 19.939], [9.802, 6.12, 22.671], [1.05, 5.0, 22.957], [2.805, 0.864, 22.668], [2.803, 6.111, 22.662], [4.787, 4.822, 20.645], [9.805, 0.869, 22.66], [1.183, 7.188, 20.248], [0.812, 0.815, 19.075], [6.305, 7.587, 24.053], [1.053, 1.186, 24.481], [3.728, 1.309, 14.91], [2.904, 4.307, 17.021], [1.05, 3.628, 24.431], [8.262, 1.752, 16.289], [0.836, 9.238, 18.462], [4.55, 3.629, 24.435], [7.017, 8.534, 17.232], [2.802, 3.585, 22.475], [2.154, 9.278, 16.121], [6.347, 8.554, 20.386], [8.052, 6.439, 24.487], [-0.006, 0.776, 17.019], [1.164, 4.818, 20.857], [6.74, 6.767, 16.209], [2.566, 3.92, 18.818], [9.803, 8.842, 22.474], [6.304, 8.841, 22.47], [6.394, 3.387, 20.281], [9.804, 7.59, 24.059], [4.554, 6.438, 24.476], [6.114, 4.55, 18.559], [9.805, 3.593, 22.473], [0.861, 2.211, 20.687], [2.805, 7.584, 24.05], [2.804, 8.837, 22.466], [9.805, 2.336, 24.055], [6.306, 0.868, 22.663], [6.305, 2.334, 24.058], [4.777, 0.707, 19.191], [7.463, 10.412, 20.831], [8.055, 1.186, 24.481], [1.054, 10.251, 22.952], [2.804, 2.334, 24.059], [9.788, 3.68, 20.234], [8.258, 2.112, 20.31], [8.053, 8.881, 24.426], [2.813, 8.573, 20.382], [4.553, 8.879, 24.424], [8.056, 3.628, 24.428], [4.553, 4.996, 22.956], [6.305, 6.116, 22.665], [8.054, 5.003, 22.958], [4.691, 2.188, 20.62], [10.222, 8.51, 14.802], [8.009, 4.567, 20.819], [1.056, 8.88, 24.425], [4.555, 10.25, 22.952], [8.18, 7.872, 20.534], [-0.105, 9.351, 16.663], [1.056, 6.438, 24.482], [10.142, 5.593, 19.338], [6.299, 3.589, 22.477], [4.514, 9.907, 20.805], [9.279, 5.948, 15.904], [4.007, 5.968, 17.885], [4.562, 3.095, 16.538], [6.238, 9.729, 18.663], [3.635, 9.515, 16.85], [0.707, 5.89, 20.078], [8.971, 8.516, 18.001], [7.696, 5.978, 15.131], [6.237, 2.022, 18.597], [1.384, 1.207, 13.932], [4.529, 1.697, 16.086], [8.203, 7.39, 14.063], [6.41, 9.258, 11.544], [8.875, 8.38, 14.765], [8.509, 3.712, 17.673], [9.596, 2.617, 16.864], [2.777, 1.217, 19.284], [7.096, 4.37, 15.346], [5.119, 5.934, 19.126], [0.46, 5.678, 13.865], [6.36, 7.161, 18.751], [8.359, 0.748, 20.251], [-0.047, 2.65, 18.51], [5.037, 8.807, 16.244]]}, "run_times": ["melt and quench of 2 cells with the learned potential PET-MAD, 64 runs (168 atoms): 3,073 to 8,856 s each on 4 vCPUs (AMD EPYC, Intel Xeon).", "r²SCAN relaxation, 128 runs (168 atoms): 133 to 904 s each on 16 vCPUs (AMD EPYC, Intel Xeon).", "HSE06 single point, 4 runs (168 atoms): 426 to 1,150 s each on 16 vCPUs (AMD EPYC, Intel Xeon)."]}